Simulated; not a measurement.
{"formula": "Tl2MnGeBr6", "space_group": "R-3", "property": "orbital make-up of the electronic states", "method": {"name": "r²SCAN+U+rVV10 (U = 1.7 eV on Mn), with Löwdin's projections of the states", "program": "our DFT code", "known_error": "In our tests on eleven compounds of Cr to Ni, VASP's U, which acts on other orbitals than our DFT code's, gave the d states 1 to 9 points more of the valence edge, in one made the lowest empty state another band's, and moved the d states' centre up by up to 0.4 eV and the anion's p down by up to 0.6 in the five where those were compared, while another choice of orbitals often changes a share by 10 to 60% of itself."}, "notes": ["Our DFT code projects the states on free atoms' orbitals, made orthogonal by Löwdin's method, and our own script averages over energy, so counts and shares are approximate.", "A shell's centre is the mean energy of the middle 80% of its filled states, over all its element's atoms, and its marks are the means around their 10% and 90% points. Its count includes its share of the bonds, so a formally empty shell has one too.", "Energies are from the valence-band top, and states are counted down to −12 eV, or −17 for Tl 6s, Tl 6p, Ge 4s, Ge 4p and Br 4p. A shell may have gaps between its marks, so its centre is a mean and needn't be a level. Weight in a distant band can pull a mark far out, and the centre too.", "The U lowers the filled states of the shell that it acts on and raises the empty ones, so these figures depend on its size.", "The shares of the highest filled and the lowest empty state are means over any states that are degenerate with them. Those within 0.3 eV can differ, since a flatter band nearby can outweigh that state.", "The rest of the states lies in shells that aren't named, such as most elements' outer s, or in no orbital, as between the atoms. Most metals' empty p shells aren't projected on, so their neighbours' counts and shares take in part of that weight.", "These states are calculated without spin–orbit coupling, which would split Br 4p and Tl 6p.", "The remaining notes are on the crystal's structure and ground state.", "In our tests on five chlorides and bromides, the gap in r²SCAN with a U was up to 1.5 eV too narrow.", "r²SCAN+U+rVV10 can choose the wrong magnetic order, or give one to a crystal that really has none."], "values": {"filled_shells": {"Tl 6s": {"electrons_per_atom": 2.0, "centre_eV": -4.03, "lower_mark_eV": -5.0, "upper_mark_eV": -1.2}, "Tl 6p": {"electrons_per_atom": 0.7, "centre_eV": null, "lower_mark_eV": null, "upper_mark_eV": -1.6}, "Mn 3d": {"electrons_per_atom": 5.2, "centre_eV": -3.72, "lower_mark_eV": -4.7, "upper_mark_eV": -1.6}, "Ge 4s": {"electrons_per_atom": 1.9, "centre_eV": -6.28, "lower_mark_eV": -9.3, "upper_mark_eV": -0.4}, "Ge 4p": {"electrons_per_atom": 1.6, "centre_eV": null, "lower_mark_eV": null, "upper_mark_eV": -1.9}, "Br 4p": {"electrons_per_atom": 5.4, "centre_eV": -2.3, "lower_mark_eV": -4.4, "upper_mark_eV": -1.0}}, "shares_within_0.3_eV_of_the_valence_band_top_percent": {"Br 4p": 65, "Ge 4s": 19, "Mn 3d": 11, "Ge 4p": 2, "Tl 6s": 1, "Tl 6p": 1, "the rest": 2}, "shares_within_0.3_eV_of_the_conduction_band_bottom_percent": {"Ge 4p": 48, "Mn 3d": 12, "Br 4p": 9, "Tl 6p": 3, "the rest": 28}, "shares_of_the_highest_filled_state_percent": {"Br 4p": 66, "Ge 4s": 18, "Mn 3d": 9, "Tl 6s": 2, "Ge 4p": 2, "Tl 6p": 1, "the rest": 2}, "shares_of_the_lowest_empty_state_percent": {"Ge 4p": 50, "Br 4p": 7, "Mn 3d": 5, "Tl 6p": 2, "the rest": 36}}, "structure": {"cell": {"a": 7.622, "c": 17.997}, "sites": [["Tl", "6c", 0, 0, 0.2464], ["Mn", "3a", 0, 0, 0], ["Ge", "3b", 0, 0, 0.5], ["Br", "18f", 0.0082, 0.4354, 0.7494]], "relaxed_in": "r²SCAN+U+rVV10 (U = 1.7 eV on Mn)", "starting_structure": "a calculated one from the Alexandria database"}, "ground_state": {"method": "r²SCAN+U+rVV10", "program": "our DFT code", "energy_above_hull_meV_per_atom": 48, "magnetic_order": "antiferromagnetic"}, "notes_on_the_results": {"notes": ["Part of Tl 6p lies far down, among the s bands, which pull its lower mark down to −14.8 eV, and can pull its centre too, which comes out at −4.64 eV, so neither is given as a value.", "Part of Ge 4p lies far down, among the s bands, which pull its lower mark down to −14.6 eV, and can pull its centre too, which comes out at −4.94 eV, so neither is given as a value."]}, "run_times": {"this_property": ["Our DFT code, r²SCAN+U+rVV10 single point with density of states (20 atoms, 48 k-points, 405-point k-mesh for the density of states, spin-polarised): 66 s on 16 vCPUs (AMD EPYC)."]}}